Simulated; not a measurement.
{"formula": "C2H6O6P2Pu", "space_group": "P2_1/c", "property": "one free layer's structure and bands, and the energy to peel it off the crystal", "method": {"name": "r²SCAN+rVV10, with HSE06 for the gap that is marked so", "program": "dft", "known_error": "Layers with moments or a Hubbard U are all but untested against measurement, and in our tests of r²SCAN+rVV10 on others its exfoliation energies lay within the wide scatter of measurements for three crystals and 35% under the one measurement for a fourth, the gaps of 11 monolayers were on average a fifth narrower than tunnelling spectra give on a substrate (which itself narrows them), and the ionisation energies of three dichalcogenides were within 0.15 eV of the usual values on a substrate, so that with the narrow gaps their affinities came out 0.4 to 0.6 eV too large, while wide-gap BN's ionisation energy was 1.5 eV too small. Those tests were all without HSE06."}, "notes": ["X lies along the layer's a, and Y along its b.", "The f electrons may fill other orbitals in each run in HSE06 or with spin–orbit coupling, which isn't checked, so those gaps are less sure.", "The layer's other figures leave out spin–orbit coupling.", "The free layer keeps the order of spins that it has within the crystal, and no other was tried.", "The shortest contact between the crystal's layers is H–H.", "The layer was relaxed with about 14 Å of vacuum between its images, keeping its symmetry, and wasn't tested for distortions or unstable vibrations. Its cell is converged to about 0.3% by its stress, with any steps made between relaxations in fixed cells.", "The space group and the ground state are the bulk crystal's, as are the sizes of the errors in the later notes, though their warnings about the method hold for the layer too.", "The remaining notes are on the crystal's structure and ground state.", "A partly filled 5f shell has several states in r²SCAN, and a calculation can end in one that is up to 0.1 eV per atom above the lowest, with another gap and another ranking of the magnetic orders.", "r²SCAN puts the filled 5f levels of plutonium too high and the empty ones too low, so the real gap may be much wider than r²SCAN's.", "r²SCAN+rVV10 can choose the wrong magnetic order, or give one to a crystal that really has none."], "caution": "Some of these results are doubtful; see the notes after them.", "values": {"exfoliation_energy_meV_per_Å2": 13.2, "exfoliation_energy_meV_per_atom": 19, "layer_band_gap_eV": 1.39, "layer_gap_is_direct": null, "layer_least_direct_gap_within_one_spin_eV": 1.4, "layer_least_direct_gap_at": "a point 0.2 of the way from Γ to X", "layer_band_gap_hse06_eV": 3.22, "layer_band_gap_with_spin_orbit_eV": 1.27, "layer_ionisation_energy_eV": 5.84, "layer_electron_affinity_eV": 4.44, "layer_magnetic_order": "ferromagnetic", "layer_net_moment_μB_per_formula_unit": 4.0, "layer_thickness_between_outermost_nuclei_Å": 8.23, "layer_strain_when_freed_percent": {"least": -0.4, "greatest": 0.6}, "layer_spacing_in_the_crystal_Å": 7.97, "shortest_contact_between_layers_Å": 2.31}, "structure": {"free_layer": {"layer_group_in_its_standard_setting": "p2_1/b11", "cell": {"a": 9.317, "b": 10.613, "gamma": 90.0}, "columns": ["element", "x", "y", "height_Å", "moment_within_its_sphere_μB"], "atoms": [["Pu", 0.2339, 0.0957, -0.714, 3.54], ["Pu", 0.7339, 0.4043, -0.714, 3.54], ["Pu", 0.2661, 0.5957, 0.714, 3.54], ["Pu", 0.7661, 0.9043, 0.714, 3.54], ["H", 0.3185, 0.426, -4.113, 0.0], ["H", 0.8185, 0.074, -4.113, 0.0], ["H", 0.0702, 0.6672, -3.539, 0.0], ["H", 0.5702, 0.8328, -3.539, 0.0], ["H", 0.4184, 0.7329, -3.519, 0.0], ["H", 0.9184, 0.7671, -3.519, 0.0], ["H", 0.3028, 0.5602, -3.05, 0.0], ["H", 0.8028, 0.9398, -3.05, 0.0], ["H", 0.1721, 0.4386, -2.974, 0.0], ["H", 0.6721, 0.0614, -2.974, 0.0], ["H", 0.0808, 0.817, -2.74, 0.0], ["H", 0.5808, 0.683, -2.74, 0.0], ["H", 0.4192, 0.317, 2.74, 0.0], ["H", 0.9192, 0.183, 2.74, 0.0], ["H", 0.3279, 0.9386, 2.974, 0.0], ["H", 0.8279, 0.5614, 2.974, 0.0], ["H", 0.1972, 0.0602, 3.05, 0.0], ["H", 0.6972, 0.4398, 3.05, 0.0], ["H", 0.0816, 0.2329, 3.519, 0.0], ["H", 0.5816, 0.2671, 3.519, 0.0], ["H", 0.4298, 0.1672, 3.539, 0.0], ["H", 0.9298, 0.3328, 3.539, 0.0], ["H", 0.1815, 0.926, 4.113, 0.0], ["H", 0.6815, 0.574, 4.113, 0.0], ["C", 0.2856, 0.459, -3.128, 0.0], ["C", 0.7856, 0.041, -3.128, 0.0], ["C", 0.0116, 0.7364, -2.948, 0.0], ["C", 0.5116, 0.7636, -2.948, 0.0], ["C", 0.4884, 0.2364, 2.948, 0.0], ["C", 0.9884, 0.2636, 2.948, 0.0], ["C", 0.2144, 0.959, 3.128, 0.0], ["C", 0.7144, 0.541, 3.128, 0.0], ["P", 0.3867, 0.3799, -1.864, 0.0], ["P", 0.8867, 0.1201, -1.864, 0.0], ["P", 0.4556, 0.8344, -1.41, 0.0], ["P", 0.9556, 0.6656, -1.41, 0.0], ["P", 0.0444, 0.3344, 1.41, 0.0], ["P", 0.5444, 0.1656, 1.41, 0.0], ["P", 0.1133, 0.8799, 1.864, 0.0], ["P", 0.6133, 0.6201, 1.864, 0.0], ["O", 0.0472, 0.1017, -2.143, -0.01], ["O", 0.5472, 0.3983, -2.143, -0.01], ["O", 0.3449, 0.2402, -1.933, -0.01], ["O", 0.8449, 0.2598, -1.933, -0.01], ["O", 0.3495, 0.9397, -1.761, -0.01], ["O", 0.8495, 0.5603, -1.761, -0.01], ["O", 0.0902, 0.6111, -0.748, 0.0], ["O", 0.5902, 0.8889, -0.748, 0.0], ["O", 0.3867, 0.7321, -0.546, 0.0], ["O", 0.8867, 0.7679, -0.546, 0.0], ["O", 0.3484, 0.4358, -0.496, 0.0], ["O", 0.8484, 0.0641, -0.496, 0.0], ["O", 0.1516, 0.9358, 0.496, 0.0], ["O", 0.6516, 0.5641, 0.496, 0.0], ["O", 0.1133, 0.2321, 0.546, 0.0], ["O", 0.6133, 0.2679, 0.546, 0.0], ["O", 0.4098, 0.1111, 0.748, 0.0], ["O", 0.9098, 0.3889, 0.748, 0.0], ["O", 0.1505, 0.4397, 1.761, -0.01], ["O", 0.6505, 0.0603, 1.761, -0.01], ["O", 0.1551, 0.7402, 1.933, -0.01], ["O", 0.6551, 0.7598, 1.933, -0.01], ["O", 0.4528, 0.6017, 2.143, -0.01], ["O", 0.9528, 0.8983, 2.143, -0.01]], "relaxed_in": "r²SCAN+rVV10"}, "bulk_crystal": {"cell": {"a": 7.982, "b": 10.552, "c": 9.356, "beta": 93.16}, "sites": [["Pu", "4e", 0.0887, 0.0994, 0.2712], ["H", "4e", 0.3467, 0.682, 0.9437], ["H", "4e", 0.3629, 0.0436, 0.8436], ["H", "4e", 0.367, 0.5741, 0.2083], ["H", "4e", 0.4498, 0.7583, 0.6029], ["H", "4e", 0.4452, 0.6668, 0.4449], ["H", "4e", 0.4897, 0.5547, 0.7914], ["C", "4e", 0.3734, 0.7327, 0.5071], ["C", "4e", 0.3832, 0.0265, 0.7308], ["P", "4e", 0.1795, 0.6628, 0.5522], ["P", "4e", 0.2323, 0.1155, 0.6258], ["O", "4e", 0.0562, 0.0647, 0.6523], ["O", "4e", 0.0737, 0.7344, 0.1195], ["O", "4e", 0.0923, 0.612, 0.414], ["O", "4e", 0.2208, 0.5539, 0.6571], ["O", "4e", 0.2487, 0.2545, 0.6742], ["O", "4e", 0.2669, 0.1015, 0.4667]], "relaxed_in": "r²SCAN+rVV10", "starting_structure": "a measured one from the Crystallography Open Database"}}, "ground_state": {"method": "r²SCAN+rVV10", "program": "dft", "energy_above_hull_meV_per_atom": 35, "magnetic_order": "ferromagnetic", "kind_of_order_is_decided_in_this_method": false}, "notes_on_the_results": {"notes": ["The layer's gap comes out indirect, with its valence top at a point 0.3 of the way from Γ to X and its conduction bottom at Γ, but by under 0.1 eV, too little for the method to settle.", "In HSE06, by the DFT code, at the same positions and without spin–orbit coupling, the layer's gap is 3.22 eV. The crystal's gap in HSE06 is 3.21 eV.", "In the DFT code's r²SCAN+rVV10, the layer's gap is 1.27 eV with spin–orbit coupling and 1.39 eV without. The edges weren't searched for, so the gap with it may be narrower. The run with the coupling was started with the spins along the layer's normal.", "The layer keeps about the crystal's gap, which suggests that its f electrons fill the same orbitals. If they don't, the exfoliation energy may be far off.", "The remaining notes are on the crystal's structure and ground state.", "The ground state's moments on plutonium are the spins alone, without the orbital moments that spin–orbit coupling brings. The real moments on plutonium, and their order, may be quite different, or they may vanish.", "The magnetic order is undecided, since the lowest states are too close to rank with confidence."]}, "run_times": {"this_property": ["r²SCAN+rVV10 single point, 7 runs (68 atoms, spin-polarised): from 3.4 min (36 k-points) to 6.5 min (9 k-points, cell with vacuum) on 16 vCPUs (AMD EPYC), summing to 35 min.", "r²SCAN+rVV10 relaxation in a fixed cell, 5 runs (68 atoms, spin-polarised): from 13 min (9 k-points, cell with vacuum, 7 steps) to 16 min (36 k-points, 11 steps) on 16 vCPUs (AMD EPYC), summing to 72 min.", "r²SCAN+rVV10 single point with band energies, 5 runs (68 atoms, spin-polarised, cell with vacuum): from 6.7 min (4 k-points, bands at 18 k-points) to 7.5 min (9 k-points, bands at 24 k-points) on 16 vCPUs (AMD EPYC), summing to 36 min.", "HSE06 single point with band energies, 4 runs (68 atoms, spin-polarised): from 18 min (12 k-points, bands at 2 k-points) to 1.7 h (4 k-points, bands at 3 k-points, cell with vacuum) on 32 vCPUs (AMD EPYC), summing to 3.7 h.", "PBEsol+U single point, 4 runs (68 atoms, spin-polarised): from 45 s (4 k-points) to 2.2 min (2 k-points, cell with vacuum) on 4 vCPUs (AMD EPYC), summing to 5.8 min.", "PBEsol+U search for the lowest filling of the orbitals (68 atoms, 2 k-points, spin-polarised, cell with vacuum, light settings): 2.4 min on 16 vCPUs (AMD EPYC).", "PBEsol+U search for the lowest filling of the orbitals (68 atoms, 4 k-points, spin-polarised, light settings): 4.1 min on 4 vCPUs (AMD EPYC).", "r²SCAN+rVV10+SOC single point with band energies (68 atoms, 4 k-points, bands at 18 k-points, cell with vacuum): 40 min on 32 vCPUs (Intel Xeon).", "Together these used 178 vCPU-hours."]}}